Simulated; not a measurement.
{"formula": "Ta3NiB7", "space_group": "Cmcm", "property": "optical response and colour of a metal", "method": {"name": "r²SCAN", "program": "dft", "known_error": "In our tests on 21 metals, its reflectance near 633 nm missed the measured one by 4 percentage points in the median, but by 19 to 28 in copper, TiN and AuAl₂, and in an earlier test by 38 in VN."}, "notes": ["The spectrum is that of independent particles, without local fields or spin–orbit coupling. The free electrons' damping isn't calculated, but taken as 0.1 eV. The transitions between bands are smeared by 0.1 eV, and their lifetimes, which would smooth peaks and dips, are left out.", "A reflectance is a flat surface's at normal incidence, and the colour is that of its mirror reflection in daylight. They and ε are means over polarisations. The film is free-standing and has that mean ε, and the sunlight is AM1.5G. The sphere is far smaller than the wavelength, and a value for a range is a mean over photon energy.", "The lowest plasmon is taken as the first energy at which ε₁ rises through zero with an ε₂ under 2, or under 5 if that zero is sharp. The strongest peak of energy loss can lie far higher. Over 8 eV ε₁ often grazes zero, so the plasmon can be many eV wide, and another zero could have counted. Its energy hasn't been tested against measurement."], "structure": {"cell": {"a": 3.189, "b": 14.317, "c": 8.7}, "sites": [["Ta", "4c", 0, 0.2482, 0.25], ["Ta", "8f", 0, 0.1077, 0.5543], ["Ni", "4c", 0, 0.0492, 0.25], ["B", "4c", 0, 0.4282, 0.25], ["B", "8f", 0, 0.2723, 0.5327], ["B", "8f", 0, 0.367, 0.6506], ["B", "8f", 0, 0.4856, 0.5935]], "relaxed_in": "r²SCAN", "starting_structure": "a calculated one from the Alexandria database"}, "values": {"unscreened_plasma_energy_of_free_electrons_eV": 3.99, "least_unscreened_plasma_energy_over_polarisations_eV": 3.65, "polarisation_of_plasmon_and_onset": "along a", "lowest_plasmon_eV": 23.76, "interband_onset_eV": null, "reflectance_percent": {"450 nm": 56, "550 nm": 57, "633 nm": 58, "650 nm": 58}, "permittivity_at_633_nm": {"ε1": 1.7, "ε2": 26}, "interband_ε2": {"0.5 eV": 74, "0.75 eV": 45, "1 eV": 34, "1.25 eV": 31, "1.5 eV": 31, "2 eV": 26, "3 eV": 14, "5 eV": 9.9}, "colour_CIELAB": {"L*": 81, "a*": 0, "b*": 2, "C*": 2}, "sunlight_absorbed_by_an_opaque_piece_percent": 40, "daylight_through_a_10_nm_film_percent": 18, "width_of_hyperbolic_range_eV": 0.0, "absorption_of_a_small_sphere_in_water_um2_per_um3": {"400 to 700 nm": 13, "700 to 1350 nm": 4.3}, "mean_interband_ε2_from_800_to_2500_nm": 39}, "ground_state": {"method": "r²SCAN", "program": "dft", "energy_above_hull_meV_per_atom": 132, "magnetic_order": "none"}, "notes_on_the_results": {"notes": ["The free electrons' plasma energy is 3.99 eV (4.3 along a, 3.7 along b and 4.0 along c). The plasmon is given for light polarised along a, where the crystal conducts best. That polarisation's ε₁ first rises through zero at 3.68 eV, but with an ε₂ of 9.9 that is too damped to count as a plasmon. The lowest zero that is sharp, or has little loss, is the plasmon at 23.76 eV.", "For light polarised along a, the ε₂ of the transitions between bands is already over 1 at 0.3 eV, the lowest energy that is looked at, so no onset is given. A clear window, in which it stays under 1 just above the plasmon, is looked for only where the plasmon lies under 5 eV.", "At 633 nm, by axis, ε is −8.3 + 23i along a, 5.3 + 30i along b and 8.1 + 25i along c. Depending on the polarisation, it reflects 63% along a, 58% along b and 53% along c, a contrast of 10 points.", "The absorption of a small sphere of it in water has no strong, clear peak between 0.5 and 5 eV, but rises to 42 μm² per μm³ by 5 eV. The sphere's plasmon needs ε₁ near −3.5 and a small ε₂.", "From 0.84 eV to 2.44 eV, ε₁ is negative for one polarisation and positive for another, and that is the widest of several such stretches. But to count as hyperbolic it has to be larger in size than ε₂ in both, and no such range is 0.05 eV wide. Within that stretch it comes nearest at 1.06 eV, where ε is −18 + 45i along a, 11 + 28i along b and −8.3 + 29i along c."]}, "run_times": {"this_property": ["r²SCAN single point with independent-particle optics (22 atoms, 375 k-points, 190 bands, k·p interpolation between the k-points): 37 s on 16 vCPUs (AMD EPYC)."]}}